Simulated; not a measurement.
{"material": "TiN(001) on RuSi(110) (caesium chloride structure)", "family": "metal films on silicides and a germanide", "design": {"metal": "TiN(001)", "substrate": "RuSi(110)"}, "interface": "TiN(001) on RuSi(110) (caesium chloride structure)", "metal_structure": "rock salt", "model": "A clean film on a clean face, at 0 K. It is strained to a common cell with at least six of its atoms to a layer, and never to a smaller one or a multiple of that, even where the two lattices match, so it usually meets the face at many different sites. The work of adhesion is the work to part them, or twice the metal's surface energy if that is less. The contact angle follows from it by the Young–Dupré equation.", "method": "r²SCAN+rVV10 with PAW at 450 eV, in the DFT code. The learned potential PET-MAD searched for the face's reconstruction and the film's placing, and DFT relaxed the lowest that it found, with the ceramic's lower half held and the film's outer layers rigid. There is no dipole correction. Each material's crystal and surface energy, and an insulator's band edges, were calculated once beforehand, and aren't among this design's timed runs.", "check_against_measurements": {"summary": "No measurement of wetting was found for these crystals, so the values are unchecked. On insulating oxides and halides, the same method's changes were 0.73 J/m² off, against 0.84 for predicting none.", "properties": {}}, "warnings": ["The film is perfectly ordered, and none of its elements is let gather at a face. Its contact angle is only formal."], "caution": "Some of these results are doubtful; see the notes after them.", "work_of_adhesion_J_per_m2": 1.71, "work_to_part_J_per_m2": 1.71, "work_to_part_before_sides_relax_J_per_m2": 2.62, "work_to_part_by_PET_MAD_J_per_m2": 1.05, "given_back_as_sides_relax_J_per_m2": {"film": 0.66, "ceramic": 0.25}, "contact_angle_degrees": 92, "metal_surface_energy_J_per_m2": 1.78, "ceramic_surface_energy_mean_of_both_faces_J_per_m2": 2.08, "first_layer_above_highest_ceramic_atom_angstrom": 2.34, "first_layer_to_nearest_ceramic_atom": {"N–Si": {"least_angstrom": 2.72, "mean_angstrom": 3.06, "film_atoms": 12, "film_atoms_near_the_least": 8, "near_means_within_angstrom": 0.35}, "N–Ru": {"least_angstrom": 2.29, "mean_angstrom": 3.05, "film_atoms": 12, "film_atoms_near_the_least": 2, "near_means_within_angstrom": 0.35}, "Ti–Si": {"least_angstrom": 2.68, "mean_angstrom": 2.89, "film_atoms": 12, "film_atoms_near_the_least": 10, "near_means_within_angstrom": 0.35}, "Ti–Ru": {"least_angstrom": 2.76, "mean_angstrom": 2.95, "film_atoms": 12, "film_atoms_near_the_least": 10, "near_means_within_angstrom": 0.35}}, "in_the_top_angstrom_of_a_cell_of_the_bare_face": "1 Si and 1 Ru", "area_angstrom2": 107.6, "film_principal_strains": [0.0324, -0.0266], "angle_as_laid_between_film_shortest_in_plane_bond_and_face_shortest_repeat_degrees": 19.5, "k_mesh": [3, 2, 1], "crystals": ["RuSi is indexed in Pm-3m, with a = 2.908 Å, as DFT relaxed it. It started from the Materials Project's entry mp-381, which PET-MAD relaxed first."], "structure_relaxed_by_PET_MAD": {"cell_angstrom": [[-8.225, 2.908, 0.0], [-4.113, -11.632, 0.0], [0.0, 0.0, 26.228]], "elements": ["Si", "Si", "Si", "Si", "Si", "Si", "Si", "Si", "Si", "Ru", "Ru", "Ru", "Ru", "Ru", "Ru", "Ru", "Ru", "Ru", "Si", "Si", "Si", "Si", "Si", "Si", "Si", "Si", "Si", "Ru", "Ru", "Ru", "Ru", "Ru", "Ru", "Ru", "Ru", "Ru", "Si", "Si", "Si", "Si", "Si", "Si", "Si", "Si", "Si", "Ru", "Ru", "Ru", "Ru", "Ru", "Ru", "Ru", "Ru", "Ru", "Si", "Si", "Si", "Si", "Si", "Si", "Si", "Si", "Si", "Ru", "Ru", "Ru", "Ru", "Ru", "Ru", "Ru", "Ru", "Ru", "Ti", "Ti", "Ti", "Ti", "Ti", "Ti", "Ti", "Ti", "Ti", "Ti", "Ti", "Ti", "N", "N", "N", "N", "N", "N", "N", "N", "N", "N", "N", "N", "Ti", "Ti", "Ti", "Ti", "Ti", "Ti", "Ti", "Ti", "Ti", "Ti", "Ti", "Ti", "N", "N", "N", "N", "N", "N", "N", "N", "N", "N", "N", "N", "Ti", "Ti", "Ti", "Ti", "Ti", "Ti", "Ti", "Ti", "Ti", "Ti", "Ti", "Ti", "N", "N", "N", "N", "N", "N", "N", "N", "N", "N", "N", "N", "Ti", "Ti", "Ti", "Ti", "Ti", "Ti", "Ti", "Ti", "Ti", "Ti", "Ti", "Ti", "N", "N", "N", "N", "N", "N", "N", "N", "N", "N", "N", "N"], "positions_angstrom": [[-6.166, -7.267, 5.5], [-10.279, -7.267, 5.5], [-6.166, -4.359, 5.5], [-10.279, -4.359, 5.5], [-6.166, -1.45, 5.5], [-2.054, -4.359, 5.5], [-6.166, -10.175, 5.5], [-6.166, 1.458, 5.5], [-2.054, -1.45, 5.5], [-4.112, -8.726, 5.63], [-8.225, -8.726, 5.63], [-4.112, -5.818, 5.63], [-8.225, -5.818, 5.63], [-4.112, -2.909, 5.63], [-8.225, -2.909, 5.63], [-8.225, 2.907, 5.63], [-4.112, -0.001, 5.63], [-8.225, -0.001, 5.63], [-4.113, -7.27, 7.602], [-8.225, -7.27, 7.602], [-4.113, -4.362, 7.602], [-8.225, -4.362, 7.602], [-4.113, -1.454, 7.602], [-8.225, -1.454, 7.602], [-4.113, -10.178, 7.602], [-4.113, 1.454, 7.602], [-8.225, 1.454, 7.602], [-6.169, -8.724, 7.602], [-10.282, -8.724, 7.602], [-6.169, -5.816, 7.602], [-10.282, -5.816, 7.602], [-6.169, -2.908, 7.602], [-2.056, -5.816, 7.602], [-2.056, 0.0, 7.602], [-6.169, 0.0, 7.602], [-2.056, -2.908, 7.602], [-6.176, -7.254, 9.664], [-10.271, -7.282, 9.666], [-6.165, -4.375, 9.664], [-10.283, -4.361, 9.671], [-6.165, -1.444, 9.667], [-2.067, -4.351, 9.665], [-6.176, -10.185, 9.665], [-6.154, 1.466, 9.672], [-2.074, -1.464, 9.667], [-4.207, -8.711, 9.712], [-8.137, -8.715, 9.716], [-4.106, -5.82, 9.599], [-8.234, -5.805, 9.6], [-4.204, -2.91, 9.714], [-8.133, -2.914, 9.71], [0.0, 0.002, 9.614], [-4.116, 0.004, 9.596], [-8.225, 0.006, 9.618], [-4.098, -7.183, 11.737], [-8.224, -7.233, 11.712], [-4.11, -4.395, 11.708], [-8.242, -4.445, 11.737], [-4.074, -1.398, 11.765], [-8.238, -1.42, 11.62], [-4.099, -10.213, 11.619], [-8.261, -10.23, 11.767], [-8.231, 1.46, 11.674], [-6.192, -8.753, 12.111], [-10.273, -8.788, 11.628], [-6.168, -5.817, 11.6], [-10.274, -5.832, 11.602], [-6.152, -2.887, 12.112], [-10.288, -2.896, 11.603], [-2.104, 0.037, 11.603], [-6.118, -0.039, 11.613], [-2.068, -2.848, 11.621], [-1.349, -2.046, 14.335], [-5.474, -0.634, 14.32], [-4.064, -3.272, 14.32], [-2.774, -5.944, 14.368], [-8.271, -1.866, 14.313], [-6.837, -4.544, 14.304], [-5.493, -7.109, 14.308], [-4.068, -9.789, 14.319], [-9.557, -5.714, 14.372], [-8.267, -8.382, 14.321], [-2.741, 0.61, 14.316], [-6.87, 2.026, 14.328], [-7.551, 0.099, 14.407], [-3.446, -1.327, 14.427], [-2.046, -4.002, 14.464], [-8.901, -3.784, 14.444], [-6.165, -2.583, 14.28], [-4.758, -5.216, 14.449], [-3.43, -7.869, 14.442], [-10.281, -7.654, 14.462], [-7.575, -6.437, 14.449], [-6.164, -9.071, 14.278], [-0.666, -0.118, 14.414], [-4.771, 1.305, 14.424], [-0.686, -0.125, 16.494], [-4.78, 1.314, 16.498], [-3.436, -1.336, 16.499], [-2.044, -4.004, 16.514], [-7.53, 0.102, 16.49], [-6.168, -2.564, 16.505], [-4.798, -5.216, 16.512], [-3.439, -7.882, 16.512], [-8.89, -3.771, 16.513], [-7.532, -6.439, 16.512], [-6.164, -9.089, 16.505], [-10.283, -7.653, 16.514], [-1.368, -2.065, 16.458], [-5.488, -0.625, 16.442], [-4.11, -3.276, 16.457], [-2.728, -5.947, 16.472], [-8.212, -1.834, 16.449], [-6.84, -4.495, 16.454], [-5.487, -7.159, 16.454], [-4.114, -9.82, 16.45], [-9.599, -5.708, 16.473], [-8.217, -8.379, 16.456], [-2.726, 0.603, 16.442], [-6.846, 2.042, 16.456], [-1.364, -2.071, 18.616], [-5.477, -0.617, 18.616], [-4.106, -3.283, 18.616], [-2.735, -5.949, 18.616], [-8.219, -1.829, 18.616], [-6.848, -4.495, 18.616], [-5.477, -7.16, 18.616], [-4.106, -9.826, 18.616], [-9.59, -5.706, 18.616], [-8.219, -8.372, 18.616], [-2.735, 0.595, 18.616], [-6.848, 2.049, 18.616], [-7.534, 0.11, 18.616], [-3.421, -1.344, 18.616], [-2.05, -4.01, 18.616], [-8.904, -3.768, 18.616], [-6.163, -2.556, 18.616], [-4.792, -5.222, 18.616], [-3.421, -7.887, 18.616], [-10.275, -7.645, 18.616], [-7.534, -6.433, 18.616], [-6.163, -9.099, 18.616], [-0.679, -0.132, 18.616], [-4.792, 1.322, 18.616], [-0.679, -0.132, 20.728], [-4.792, 1.322, 20.728], [-3.421, -1.344, 20.728], [-2.05, -4.01, 20.728], [-7.534, 0.11, 20.728], [-6.163, -2.556, 20.728], [-4.792, -5.222, 20.728], [-3.421, -7.888, 20.728], [-8.904, -3.768, 20.728], [-7.534, -6.433, 20.728], [-6.163, -9.099, 20.728], [-10.275, -7.645, 20.728], [-1.364, -2.071, 20.728], [-5.477, -0.617, 20.728], [-4.106, -3.283, 20.728], [-2.735, -5.949, 20.728], [-8.219, -1.829, 20.728], [-6.848, -4.495, 20.728], [-5.477, -7.16, 20.728], [-4.106, -9.826, 20.728], [-9.59, -5.706, 20.728], [-8.219, -8.372, 20.728], [-2.735, 0.595, 20.728], [-6.848, 2.049, 20.728]]}, "structure_relaxed_by_DFT": {"cell_angstrom": [[-8.225, 2.908, 0.0], [-4.113, -11.632, 0.0], [0.0, 0.0, 26.228]], "elements": ["Si", "Si", "Si", "Si", "Si", "Si", "Si", "Si", "Si", "Ru", "Ru", "Ru", "Ru", "Ru", "Ru", "Ru", "Ru", "Ru", "Si", "Si", "Si", "Si", "Si", "Si", "Si", "Si", "Si", "Ru", "Ru", "Ru", "Ru", "Ru", "Ru", "Ru", "Ru", "Ru", "Si", "Si", "Si", "Si", "Si", "Si", "Si", "Si", "Si", "Ru", "Ru", "Ru", "Ru", "Ru", "Ru", "Ru", "Ru", "Ru", "Si", "Si", "Si", "Si", "Si", "Si", "Si", "Si", "Si", "Ru", "Ru", "Ru", "Ru", "Ru", "Ru", "Ru", "Ru", "Ru", "Ti", "Ti", "Ti", "Ti", "Ti", "Ti", "Ti", "Ti", "Ti", "Ti", "Ti", "Ti", "N", "N", "N", "N", "N", "N", "N", "N", "N", "N", "N", "N", "Ti", "Ti", "Ti", "Ti", "Ti", "Ti", "Ti", "Ti", "Ti", "Ti", "Ti", "Ti", "N", "N", "N", "N", "N", "N", "N", "N", "N", "N", "N", "N", "Ti", "Ti", "Ti", "Ti", "Ti", "Ti", "Ti", "Ti", "Ti", "Ti", "Ti", "Ti", "N", "N", "N", "N", "N", "N", "N", "N", "N", "N", "N", "N", "Ti", "Ti", "Ti", "Ti", "Ti", "Ti", "Ti", "Ti", "Ti", "Ti", "Ti", "Ti", "N", "N", "N", "N", "N", "N", "N", "N", "N", "N", "N", "N"], "positions_angstrom": [[-6.166, -7.267, 5.5], [-10.279, -7.267, 5.5], [-6.166, -4.359, 5.5], [-10.279, -4.359, 5.5], [-6.166, -1.45, 5.5], [-2.054, -4.359, 5.5], [-6.166, -10.175, 5.5], [-6.166, 1.458, 5.5], [-2.054, -1.45, 5.5], [-4.112, -8.726, 5.63], [-8.225, -8.726, 5.63], [-4.112, -5.818, 5.63], [-8.225, -5.818, 5.63], [-4.112, -2.909, 5.63], [-8.225, -2.909, 5.63], [-8.225, 2.907, 5.63], [-4.112, -0.001, 5.63], [-8.225, -0.001, 5.63], [-4.113, -7.27, 7.602], [-8.225, -7.27, 7.602], [-4.113, -4.362, 7.602], [-8.225, -4.362, 7.602], [-4.113, -1.454, 7.602], [-8.225, -1.454, 7.602], [-4.113, -10.178, 7.602], [-4.113, 1.454, 7.602], [-8.225, 1.454, 7.602], [-6.169, -8.724, 7.602], [-10.282, -8.724, 7.602], [-6.169, -5.816, 7.602], [-10.282, -5.816, 7.602], [-6.169, -2.908, 7.602], [-2.056, -5.816, 7.602], [-2.056, 0.0, 7.602], [-6.169, 0.0, 7.602], [-2.056, -2.908, 7.602], [-6.171, -7.268, 9.669], [-10.275, -7.279, 9.66], [-6.168, -4.364, 9.669], [-10.281, -4.362, 9.678], [-6.162, -1.459, 9.667], [-2.062, -4.353, 9.66], [-6.176, -10.172, 9.667], [-6.166, 1.455, 9.649], [-2.059, -1.454, 9.647], [-4.197, -8.723, 9.688], [-8.151, -8.713, 9.672], [-4.093, -5.83, 9.609], [-8.244, -5.802, 9.608], [-4.189, -2.919, 9.672], [-8.141, -2.909, 9.688], [0.018, -0.004, 9.619], [-4.113, 0.0, 9.582], [-8.242, 0.005, 9.619], [-4.095, -7.178, 11.744], [-8.246, -7.233, 11.691], [-4.091, -4.399, 11.69], [-8.244, -4.455, 11.745], [-4.087, -1.386, 11.732], [-8.246, -1.407, 11.637], [-4.094, -10.227, 11.636], [-8.252, -10.248, 11.734], [-8.226, 1.454, 11.744], [-6.236, -8.729, 11.97], [-10.238, -8.788, 11.616], [-6.17, -5.815, 11.593], [-10.308, -5.841, 11.621], [-6.106, -2.905, 11.973], [-10.254, -2.886, 11.621], [-2.088, 0.044, 11.591], [-6.138, -0.044, 11.593], [-2.101, -2.844, 11.614], [-1.338, -2.046, 14.249], [-5.501, -0.621, 14.242], [-4.059, -3.267, 14.257], [-2.77, -5.937, 14.272], [-8.264, -1.852, 14.282], [-6.82, -4.526, 14.223], [-5.508, -7.121, 14.225], [-4.061, -9.797, 14.283], [-9.558, -5.711, 14.273], [-8.268, -8.38, 14.256], [-2.712, 0.606, 14.24], [-6.878, 2.029, 14.248], [-7.564, 0.094, 14.392], [-3.455, -1.322, 14.378], [-2.045, -4.006, 14.428], [-8.888, -3.786, 14.391], [-6.168, -2.579, 14.243], [-4.75, -5.198, 14.399], [-3.439, -7.863, 14.391], [-10.283, -7.642, 14.425], [-7.578, -6.448, 14.399], [-6.16, -9.068, 14.243], [-0.651, -0.111, 14.393], [-4.759, 1.307, 14.378], [-0.685, -0.121, 16.413], [-4.786, 1.309, 16.418], [-3.429, -1.324, 16.418], [-2.057, -3.998, 16.425], [-7.529, 0.105, 16.413], [-6.154, -2.564, 16.404], [-4.802, -5.212, 16.421], [-3.438, -7.873, 16.42], [-8.889, -3.775, 16.42], [-7.525, -6.435, 16.421], [-6.173, -9.084, 16.404], [-10.27, -7.65, 16.426], [-1.367, -2.062, 16.397], [-5.487, -0.621, 16.38], [-4.106, -3.272, 16.392], [-2.733, -5.943, 16.406], [-8.221, -1.83, 16.399], [-6.84, -4.493, 16.385], [-5.487, -7.154, 16.385], [-4.106, -9.819, 16.399], [-9.594, -5.705, 16.406], [-8.221, -8.376, 16.392], [-2.727, 0.605, 16.38], [-6.848, 2.047, 16.397], [-1.365, -2.068, 18.542], [-5.478, -0.614, 18.542], [-4.107, -3.28, 18.542], [-2.736, -5.945, 18.542], [-8.22, -1.826, 18.542], [-6.849, -4.491, 18.542], [-5.478, -7.157, 18.542], [-4.107, -9.823, 18.542], [-9.591, -5.703, 18.542], [-8.22, -8.369, 18.542], [-2.736, 0.598, 18.542], [-6.849, 2.052, 18.542], [-7.534, 0.113, 18.542], [-3.422, -1.341, 18.542], [-2.051, -4.007, 18.542], [-8.905, -3.764, 18.542], [-6.164, -2.552, 18.542], [-4.793, -5.218, 18.542], [-3.422, -7.884, 18.542], [-10.276, -7.642, 18.542], [-7.534, -6.43, 18.542], [-6.164, -9.096, 18.542], [-0.68, -0.129, 18.542], [-4.793, 1.325, 18.542], [-0.68, -0.129, 20.655], [-4.793, 1.325, 20.655], [-3.422, -1.341, 20.655], [-2.051, -4.007, 20.655], [-7.534, 0.113, 20.655], [-6.164, -2.552, 20.655], [-4.793, -5.218, 20.655], [-3.422, -7.884, 20.655], [-8.905, -3.764, 20.655], [-7.534, -6.43, 20.655], [-6.164, -9.096, 20.655], [-10.276, -7.642, 20.655], [-1.365, -2.068, 20.655], [-5.478, -0.614, 20.655], [-4.107, -3.28, 20.655], [-2.736, -5.945, 20.655], [-8.22, -1.826, 20.655], [-6.849, -4.491, 20.655], [-5.478, -7.157, 20.655], [-4.107, -9.823, 20.655], [-9.591, -5.703, 20.655], [-8.22, -8.369, 20.655], [-2.736, 0.598, 20.655], [-6.849, 2.052, 20.655]]}, "notes_on_the_results": {"warnings": ["The ceramic's top, from which the height is taken, is at its highest Ru, and 0.23 Å above the bare face's. Of the atoms in its outer 1 Å, 2 of 9 Ru have risen by 0.36 Å and 2 of 9 Si have sunk by 0.11 Å. The rest have kept their heights within 0.1 Å."]}, "run_times": ["search of a film's placings with PET-MAD (168 atoms): 84 s on 16 vCPUs (Intel Xeon).", "r²SCAN+rVV10 relaxation of a slab, 5 runs (72 to 168 atoms): 73 to 337 s each on 16 vCPUs (AMD EPYC, Intel Xeon)."]}